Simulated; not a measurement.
{"step": "CH4* → CH3* + H*", "covered_by": "CH3*, 8 in the cell, or 8.5 a nm²", "face": "NiAl(110)", "about": "Part of a network of reactions for the thermal atomic layer deposition of NiAl on itself. The slab was cut from the crystal at rev-vdW-DF2's lattice (a = 2.881 Å), and is 6.2 Å thick, with its lowest 50% of atoms held and Al and Ni outermost. In rev-vdW-DF2 it had the lowest surface energy of 8 endings of 5 low-index faces that aren't polar, each in its smallest cell, at chemical potentials midway between those of the film's equilibria with its two neighbouring solids. In rev-vdW-DF2's tests of this slab with Cl, CO and an adatom, a finer k-mesh than the energies' moved an energy of adsorption by up to 0.02 eV (1.2%), a wider cell (where the site was the same) by 0.01 eV (1.1%), and more held layers by 0.04 eV (2.9%), where the percentages are of those energies' mean size.", "method": "Plane-wave PAW DFT in our DFT code. rev-vdW-DF2 made the structures and vibrations, from starts that learned potentials proposed, and r²SCAN+rVV10, optB88-vdW and RPBE are single points on those structures. optB88-vdW is close kin to rev-vdW-DF2, so their agreement shows little. RPBE has no dispersion, so it binds large fragments too weakly, to the slab and to each other. A star marks what is adsorbed. Energies are electronic, with no zero-point energy unless they say so. PET-MAD ran with D3 dispersion. The slab is Al32Ni32, with its lowest 32 atoms held, in a cell of 0.94 nm² by 25 Å, with a dipole correction. Its k-mesh is 2×2 shifted for structures and 3×3 for energies, which are extrapolated from a Gaussian smearing of 0.2 eV. Each energy had a search for lower electronic states. rev-vdW-DF2's also tested for a magnet, and the other methods have spin only where it found one. In a bond or a structure the slab's atoms are marked (s) and the layer's (l), and z is from the slab's highest atom under the layer alone. Atoms count as bonded within 1.22 times the sum of their covalent radii plus 0.1 Å, and hollows of different stacking aren't told apart. Wavenumbers are with the slab held still, so by the reduced mass the stretch of a bond to one of its atoms is too low, by up to about half where that atom is much the lighter. The layer is held still too, so the stretch of a heavy atom's bond to one of its light atoms can be several times too low. The layer's copies are spectators, and whatever the equation names is added to them. Every structure has that same count, which stay whole on the slab but are arranged anew, and its energy is taken against the layer alone, as its own search arranged it, which needn't be the lowest way. What is added can squeeze the spectators into the rest of a small cell, which can cost more than on a wide face at this coverage. Only a metal atom that is added, bare or in a complex, may bond to spectators, and not if one of its ligands is their like. Any other bond to one counts as another species, and so as another step. Whether such a layer would form, or last at a process's temperature, isn't tested here. Each reactant and product is at its lowest found, in a cell of its own with the whole layer.", "the_layer_alone_in_rev-vdW-DF2": {"copies_by_their_bonds": {"C to 1 Al and 2 Ni": 4, "C to 1 Al": 4}}, "search": "The learned potential PET-MAD began 18 scans and 40 guesses with the bonds half made, tried tops in 112 further arrangements of the spectators, and refined the lowest. DFT tried 2 of its lowest paths, and a lower one may exist. Moves between sites, of the spectators too, are taken to be faster than the step.", "known_errors": ["Against 15 barriers of small molecules on Ru, Rh, Ir and NiAl, derived from measurements (three are those of functionals that match molecular beams, one of them RPBE), the mean absolute error was 0.41 eV (46% of the mean size) in rev-vdW-DF2, 0.50 (55%) in r²SCAN+rVV10, 0.35 (39%) in optB88-vdW and 0.16 (18%) in RPBE. On average rev-vdW-DF2 put the 7 from the gas 0.56 eV (77%) too low, the 5 splittings on the surface 0.29 eV (31%) too low and the 3 recombinations 0.28 eV (22%) too high. In rev-vdW-DF2, 29 differences between them of over 0.2 eV (0.87 on average) were 58% off, and 86% had the right sign. So rev-vdW-DF2 missed our pass mark (0.2 eV and 25%, with differences under 50% off and 85% right in sign). RPBE met it. Trends between faces are barely tested. No measured case had a halogen, a precursor or a large ligand, or was on Mo or a silicide.", "That check is of clean faces. Among spectators only two values were checked, water's binding among O on Ru and CO's barrier to burning among O on Rh (with 0.44 of a layer, against the measured 0.5), and the mean absolute error was 0.18 eV (20% of the mean size) in rev-vdW-DF2, 0.33 (37%) in r²SCAN+rVV10, 0.18 (21%) in optB88-vdW and 0.27 (30%) in RPBE. These are too few for a pass.", "A lower arrangement may exist. A fragment that is no step's reactant has seldom had such a start.", "Of 161 random states and tops on covered faces, a search twice as long from another seed found one lower by over 0.1 eV for 29 (18%), by 1.12 eV at most, and only a higher one for 25. It found one for 1 of the 2 that had none.", "In 14 random cases with no spin in the narrower cells, VASP's r²SCAN+rVV10 gave the saddles' heights over their two ends within 0.008 eV of this program's on average (1.0% of their mean size), and 0.04 eV at worst."], "outcome": "The top is a saddle that was converged on DFT's forces, with a negative curvature along its mode. DFT relaxations from its two sides gave the structures before and after it. Those could stop at 0.05 eV/Å, so either may be a shelf and no true minimum.", "top_above_the_reactants_eV": {"covered": {"rev-vdW-DF2": 2.31, "r²SCAN+rVV10": 2.28, "optB88-vdW": 2.43, "RPBE": 3.1, "range": "0.82 eV, 32% of their mean size (0.15 eV without RPBE)"}, "clean": {"rev-vdW-DF2": 1.36, "r²SCAN+rVV10": 1.3, "optB88-vdW": 1.46, "RPBE": 1.67}}, "top_above_the_free_molecule_eV": {"covered": {"rev-vdW-DF2": 2.17, "r²SCAN+rVV10": 2.14, "optB88-vdW": 2.25, "RPBE": 3.16, "range": "1.02 eV, 42% of their mean size (0.11 eV without RPBE)", "signs": "agree"}, "clean": {"rev-vdW-DF2": 1.25, "r²SCAN+rVV10": 1.18, "optB88-vdW": 1.32, "RPBE": 1.72}}, "top_above_the_products_eV": {"covered": {"rev-vdW-DF2": 0.79, "r²SCAN+rVV10": 0.8, "optB88-vdW": 0.82, "RPBE": 0.8, "range": "0.03 eV, 4% of their mean size (0.03 eV without RPBE)"}, "clean": {"rev-vdW-DF2": 0.78, "r²SCAN+rVV10": 0.97, "optB88-vdW": 0.74, "RPBE": 0.64}}, "reaction_energy_eV": {"covered": {"rev-vdW-DF2": 1.52, "r²SCAN+rVV10": 1.49, "optB88-vdW": 1.61, "RPBE": 2.31, "range": "0.82 eV, 47% of their mean size (0.12 eV without RPBE)", "signs": "agree"}, "clean": {"rev-vdW-DF2": 0.58, "r²SCAN+rVV10": 0.33, "optB88-vdW": 0.72, "RPBE": 1.03}}, "rise_of_the_top_from_the_clean_face_eV": {"rev-vdW-DF2": 0.93, "r²SCAN+rVV10": 0.97, "optB88-vdW": 0.93, "RPBE": 1.44, "range": "0.51 eV, 48% of their mean size (0.04 eV without RPBE)", "signs": "agree"}, "rates": {"about": "By transition-state theory, at kT/h over the highest in free energy of the top and the two sides, with no tunnelling, diffusion or count of equivalent paths. Where two fragments meet, a constant is per site, and is to be multiplied by both coverages. The adsorbate's atoms vibrate harmonically on a rigid slab, with imaginary modes and those under 50 cm⁻¹ raised to that, which understates the entropy of what is loosely bound. They leave out the layer's own vibrations and the entropy of its arrangements.", "°C": [200, 300, 400], "forward": {"rev-vdW-DF2_zero_point_change_to_the_top_eV": -0.09, "rev-vdW-DF2_prefactor_over_the_top_at_300_°C_per_s": "8.8e+09", "log10_rate_constant_per_s": {"rev-vdW-DF2": [-13.6, -9.6, -6.7], "r²SCAN+rVV10": [-13.4, -9.4, -6.5], "optB88-vdW": [-15.0, -10.7, -7.6], "RPBE": [-22.1, -16.6, -12.7], "range": [8.7, 7.2, 6.2], "range_without_RPBE": [1.6, 1.3, 1.1]}}, "backward": {"rev-vdW-DF2_zero_point_change_to_the_top_eV": -0.03, "rev-vdW-DF2_prefactor_over_the_top_at_300_°C_per_s": "1.8e+13", "log10_rate_constant_per_s": {"rev-vdW-DF2": [5.1, 6.6, 7.6], "r²SCAN+rVV10": [5.0, 6.5, 7.6], "optB88-vdW": [4.8, 6.3, 7.4], "RPBE": [5.0, 6.5, 7.6], "range": [0.3, 0.3, 0.2], "range_without_RPBE": [0.3, 0.3, 0.2]}}, "from_the_gas": {"about": "Of an ideal gas that is trapped at every collision, and then either leaves or takes this step, on 15 sites a nm². It assumes a free way to where the path begins, which may be a ready hole in the layer, so the real chance may be orders of magnitude lower.", "collisions_per_site_and_s_at_10_Pa": [20000.0, 18000.0, 17000.0], "log10_chance_per_collision_if_the_way_in_is_free": {"rev-vdW-DF2": [-25.3, -21.3, -18.4], "r²SCAN+rVV10": [-25.0, -21.0, -18.2], "optB88-vdW": [-26.1, -21.9, -19.0], "RPBE": [-35.8, -29.9, -25.8], "range": [10.8, 8.9, 7.6], "range_without_RPBE": [1.1, 0.9, 0.8]}}}, "in_rev-vdW-DF2": {"apart": {"CH4*": "it lies clear of the slab", "CH3*": "C to 1 Al", "H*": "H to 2 Ni"}, "along_the_path": {"before": {"eV_against_the_top_on_the_structures_mesh": -1.61, "parting_C1–H4_Å": 1.1, "bonded": "it lies clear of the slab"}, "top": {"eV_against_the_top_on_the_structures_mesh": 0.0, "parting_C1–H4_Å": 1.58, "bonded": "C to 1 Ni; H to 1 Ni"}, "after": {"eV_against_the_top_on_the_structures_mesh": -0.49, "parting_C1–H4_Å": 2.34, "bonded": "C to 1 Ni; H to 2 Ni"}}, "at_the_top": {"bonds_to_the_slab_Å": {"C1–Ni(s)": [2.15], "H4–Ni(s)": [1.53]}, "own_bonds_Å": {"C1–H2": 1.09, "C1–H3": 1.09, "C1–H5": 1.09}, "bader_charge_e": -0.25, "bader_charges_e": {"C1": -0.21, "H2": 0.02, "H3": 0.03, "H4": -0.1, "H5": 0.01}, "work_function_eV": {"the_layer_alone": 4.11, "with_it": 4.04}, "wavenumbers_cm-1": "1035i 156 270 311 350 430 731 815 1165 1409 1422 1777 3008 3080 3120", "to_the_nearest_spectators_Å": ["H2–H(l) 1.73", "H5–H(l) 2.01", "H3–H(l) 2.02"], "structure_Å": "C1 0.00 0.00 1.96; H2 0.86 0.04 2.63; H3 -0.48 -0.96 2.12; H4 0.92 0.72 0.90; H5 -0.67 0.81 2.23; Ni(s) 0.35 -0.24 -0.15; H(l) 2.58 0.09 2.77; H(l) -2.44 -0.05 1.84; H(l) -1.48 -2.64 1.58"}}, "run_times": ["a search for a fragment's layers with the learned potential PET-MAD (128 atoms): 3,520 s on 16 vCPUs (AMD EPYC).", "anneals by molecular dynamics, and relaxations with a learned potential, and not DFT (96 atoms): 112 s on one shared H100.", "relaxations with a learned potential, and not DFT (96 atoms): 2 s on one shared H100.", "rev-vdW-DF2 relaxation of a slab in our DFT code, 5 runs (96 atoms): 31 to 88 s each on 16 vCPUs (AMD EPYC).", "rev-vdW-DF2 single point on a slab in our DFT code, with a search for lower electronic states, 4 runs (96 to 101 atoms): 17 to 248 s each on 16 vCPUs (AMD EPYC).", "a search for a fragment's poses with the learned potential PET-MAD (69 atoms): 105 s on 16 vCPUs (AMD EPYC).", "a search for a step's saddles with the learned potential PET-MAD, 2 runs (69 to 101 atoms): 1,048 to 2,258 s each on 16 vCPUs (AMD EPYC, Intel Xeon).", "a search for a fragment's poses among spectators with the learned potential PET-MAD (101 atoms): 348 s on 16 vCPUs (Intel Xeon).", "rev-vdW-DF2 search for a saddle and its ends in our DFT code, with the learned potential PET-MAD choosing the steps (101 atoms): 735 s on 16 vCPUs (Intel Xeon).", "r²SCAN+rVV10 single point on a slab in our DFT code, with a search for lower electronic states, 2 runs (96 to 101 atoms): 90 to 200 s each on 16 vCPUs (AMD EPYC, Intel Xeon).", "optB88-vdW single point on a slab in our DFT code, with a search for lower electronic states, 2 runs (96 to 101 atoms): 28 to 37 s each on 16 vCPUs (AMD EPYC).", "RPBE single point on a slab in our DFT code, with a search for lower electronic states, 2 runs (96 to 101 atoms): 21 to 25 s each on 16 vCPUs (AMD EPYC).", "rev-vdW-DF2 force constants of an adsorbate by finite differences in our DFT code (101 atoms): 1,148 s on 16 vCPUs (Intel Xeon)."]}